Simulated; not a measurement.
{"reaction": "[GaFCl2]2 → 2 GaFCl2", "what": "Splitting the dimer of dichlorofluorogallium, in the gas", "about": "Each species is calculated as one uncharged molecule in vacuum, in its lowest form found, whatever its form in a real solid, liquid or vapour. Molecules are chosen to fill series, and some have never been made.", "series": ["Splitting the dimer of MFCl2, in the gas", "Splitting the dimer of GaCl2Z, in the gas", "Splitting the dimer of GaFZ2, in the gas"], "method": {"program": "The DFT code, in Gaussian basis sets, with all electrons and scalar relativity (X2C).", "structures": "Shapes, conformers and spins were searched with the learned potential OrbMol-v2. The lowest few of each spin were then relaxed in PBE0-D3(BJ), which also gave the harmonic vibrations. That used x2c-TZVPPall on C and H, and the energies' basis on other atoms.", "energies": "Single points on those structures, each with a search for lower electronic states, in x2c-TZVPPall (quadruple zeta from K on) with added diffuse functions, and with no counterpoise correction. Open shells are unrestricted, and so is a singlet where that lowers it. Each species has the spin that is lowest in ωB97M-V, which is the main method. ωB97M(2) is a double hybrid.", "CCSD(T)": "On restricted Hartree–Fock orbitals, in x2c-TZVPPall, plus MP2's change on going to x2c-QZVPPall with added diffuse functions. Hf to Hg instead have cc-pwCVTZ-PP and cc-pwCVQZ-PP, with core potentials. The valence is correlated, with any shells just under it, and the rest is frozen. It isn't extrapolated to a complete basis.", "thermal_terms": "An ideal gas at 1 bar, of rigid rotors with PBE0-D3(BJ)'s unscaled harmonic vibrations. The entropy of modes under about 100 cm⁻¹ is damped by Grimme's formula. Only one conformer counts, so entropies and free energies of floppy molecules are rough. All the methods share these terms, and the spin–orbit shift.", "charges_and_bond_orders": "Intrinsic charges and spin populations come from the DFT code's own form of intrinsic atomic orbitals, and bond orders are Wiberg–Mayer indices in similar orbitals.", "spin_orbit_coupling": "Only degenerate radicals' first-order lowering is counted, from their PBE0 orbitals, or for a free atom from the DFT code's built-in PBE atom."}, "check_against_measurements": "On 20 measured enthalpies of splitting dimers (halides of Li, Na, K, Al, Ga, In, Sn and Fe, and Al2Me6), ωB97M-V is off by a mean of 5 kJ/mol (3.1%), and passes the marks that were set beforehand. Its changes between like molecules are 14% off, and 28 of the 28 clear ones have the right sign. The other methods' mean errors are PBE0-D3(BJ) 3.7%, r²SCAN-D4 3.7%, ωB97M(2) 2.9%, CCSD(T) 1.5% on 12. CCSD(T)'s leaves out 2 cases with a free Cu atom or opposed spins, withheld by a rule made after this check showed that such values can be far off.", "check_of_the_search": "Of 139 random reactions that were searched again, with 2.5 times the effort and other random starts, 0 of 263 species and 2 of 32 saddles came out over 4 kJ/mol lower. The largest fall in a barrier was 41 kJ/mol (13%). The reaction enthalpies moved by a mean of 0.1 kJ/mol (0.04%). That leaves out 1 whose repeat hadn't ended.", "products_less_reactants": {"enthalpy_at_298_K_kJ_per_mol": {"ωB97M-V": 159.3, "PBE0-D3(BJ)": 150.0, "r²SCAN-D4": 161.8, "ωB97M(2)": 158.6, "CCSD(T)": 162.3}, "agreement": "The 5 values agree on its sign. They span 12 kJ/mol, or 8% of ωB97M-V's.", "its_parts_kJ_per_mol": {"ωB97M-V electronic energy": 164.0, "spin–orbit shift": 0.0, "PBE0-D3(BJ) zero-point energy": -4.3, "heating to 298 K": -0.5}, "PBE0-D3(BJ)_entropy_at_298_K_J_per_mol_K": 192, "ωB97M-V_Gibbs_energy_at_1_bar_kJ_per_mol": {"298 K": 102, "500 K": 61, "700 K": 20}, "D3(BJ)_dispersion's_part_of_PBE0's_value_kJ_per_mol": 12.0}, "ceilings_on_the_rate": {"method": "A rough ceiling, as no path was searched: the equilibrium constant, times the rate at which the two products would rejoin if every collision of hard spheres 5 Å across did so, and at most kT/h. A barrier to rejoining, a change of spin or the need to line up makes the real rate lower, perhaps by powers of ten. It's the forward rate alone, in the high-pressure limit, so a small molecule at a reactor's pressure can be far slower, and a surface far faster. The rates aren't checked against measurements, and an error of 10 kJ/mol changes one 8-fold at 300 °C. The methods share their entropies, whose error can be tenfold too, and isn't in the spread.", "200 °C": {"log10_of_the_rate_per_s": {"ωB97M-V": 2.0, "PBE0-D3(BJ)": 3.0, "r²SCAN-D4": 1.7, "ωB97M(2)": 2.1, "CCSD(T)": 1.7}, "spread_across_methods_in_powers_of_ten": 1.4, "in_ωB97M-V": {"set_by": "the products' parting", "ΔH_kJ_per_mol": 156, "log10_of_the_prefactor_of_exp(−ΔH/RT)_per_s": 19.3}}, "300 °C": {"log10_of_the_rate_per_s": {"ωB97M-V": 5.1, "PBE0-D3(BJ)": 5.9, "r²SCAN-D4": 4.9, "ωB97M(2)": 5.1, "CCSD(T)": 4.8}, "spread_across_methods_in_powers_of_ten": 1.1, "in_ωB97M-V": {"set_by": "the products' parting", "ΔH_kJ_per_mol": 155, "log10_of_the_prefactor_of_exp(−ΔH/RT)_per_s": 19.2}}, "400 °C": {"log10_of_the_rate_per_s": {"ωB97M-V": 7.2, "PBE0-D3(BJ)": 8.0, "r²SCAN-D4": 7.1, "ωB97M(2)": 7.3, "CCSD(T)": 7.0}, "spread_across_methods_in_powers_of_ten": 0.9, "in_ωB97M-V": {"set_by": "the products' parting", "ΔH_kJ_per_mol": 153, "log10_of_the_prefactor_of_exp(−ΔH/RT)_per_s": 19.1}}}, "species": [{"species": "[GaFCl2]2", "name": "dichlorofluorogallium dimer", "formula": "Cl4F2Ga2", "spin": "singlet", "starts_relaxed": {"by the learned potential": 48, "by DFT, until clearly higher": 4}, "in_PBE0-D3(BJ)": {"bonds_to_the_centre": [{"ligand": "F", "count": 2, "binds": "bridging", "distances_Å": {"Ga–F": [1.91, 1.91]}, "sum_of_those_bonds'_orders": 0.75, "ligand's_intrinsic_charge_e": -0.5}, {"ligand": "Cl", "count": 4, "distances_Å": {"Ga–Cl": 2.095}, "bond_order": 1.02, "relaxed_force_constant_N_per_m": 280, "ligand's_intrinsic_charge_e": -0.27}], "angles_degrees": {"Cl–Ga–Cl": [128], "Cl–Ga–F": [110], "F–Ga–F": [79]}, "distance_between_the_centres_Å": 2.94, "bond_order_between_the_centres": 0.03, "centre's_charge_e": {"intrinsic": 1.05, "Bader": 1.82}, "dipole_moment_D": 0.0, "highest_filled_level_eV": -9.69, "orbital_gap_eV": 7.47, "zero_point_energy_kJ_per_mol": 28.8, "entropy_at_298_K_J_per_mol_K": 455, "strongest_harmonic_infrared_bands_[cm⁻¹,km/mol]": [[115, 30], [402, 40], [432, 67], [466, 322], [492, 175]], "atoms_Å": "Ga 0.000 0.000 0.000; F -0.239 1.894 0.067; Cl -1.865 -0.947 -0.118; Cl 1.646 -0.550 1.173; Ga 0.349 2.386 -1.682; F 0.588 0.492 -1.749; Cl 2.214 3.332 -1.564; Cl -1.297 2.936 -2.855"}}, {"species": "GaFCl2", "name": "dichlorofluorogallium", "formula": "Cl2FGa", "spin": "singlet", "starts_relaxed": {"by the learned potential": 16, "by DFT, until clearly higher": 3}, "in_PBE0-D3(BJ)": {"bonds_to_the_centre": [{"ligand": "F", "count": 1, "distances_Å": {"Ga–F": 1.725}, "bond_order": 0.7, "relaxed_force_constant_N_per_m": 447, "ligand's_intrinsic_charge_e": -0.54}, {"ligand": "Cl", "count": 2, "distances_Å": {"Ga–Cl": 2.094}, "bond_order": 1.02, "relaxed_force_constant_N_per_m": 280, "ligand's_intrinsic_charge_e": -0.28}], "angles_degrees": {"Cl–Ga–Cl": [124], "Cl–Ga–F": [118]}, "centre's_charge_e": {"intrinsic": 1.1, "Bader": 1.77}, "dipole_moment_D": 0.91, "highest_filled_level_eV": -9.77, "orbital_gap_eV": 7.57, "zero_point_energy_kJ_per_mol": 12.3, "entropy_at_298_K_J_per_mol_K": 323, "strongest_harmonic_infrared_bands_[cm⁻¹,km/mol]": [[160, 22], [170, 24], [406, 8], [479, 98], [715, 95]], "atoms_Å": "Ga 0.000 0.000 0.000; F 0.359 1.021 -1.343; Cl 1.491 -0.299 1.439; Cl -1.903 -0.867 0.103"}}], "notes_on_the_results": {"remarks": ["The dimer is bridged by 2 F."]}, "run_times": ["search over shapes, conformers and spins, with the learned potential OrbMol-v2, 2 runs (4 to 8 atoms): 13 to 66 s each on 4 vCPUs (AMD EPYC, Intel Xeon).", "PBE0-D3(BJ) relaxations and vibrations, in the DFT code (8 atoms): 657 s on 8 vCPUs (AMD EPYC).", "single points in four functionals, with PBE0's charges and bond orders, in the DFT code (8 atoms): 88 s on 8 vCPUs (AMD EPYC).", "PBE0-D3(BJ) relaxations and vibrations, in the DFT code (4 atoms): 112 s on 4 vCPUs (AMD EPYC).", "single points in four functionals, with PBE0's charges and bond orders, in the DFT code (4 atoms): 40 s on 4 vCPUs (AMD EPYC).", "CCSD(T) in a triple-zeta basis, and MP2 in a quadruple-zeta one, in the DFT code (8 atoms): 140 s on 16 vCPUs (AMD EPYC).", "CCSD(T) in a triple-zeta basis, and MP2 in a quadruple-zeta one, in the DFT code (4 atoms): 18 s on 8 vCPUs (AMD EPYC)."]}